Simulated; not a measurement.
{"formula": "Sc2ZrSnN", "space_group": "P4/mmm", "property": "plasma frequency and Fermi velocity", "method": {"name": "r²SCAN", "program": "The DFT code and BoltzTraP2 26.3.1", "known_error": "In our tests on 28 metals, its plasma frequencies missed the measured ones by 13% in the median and were mostly too high, most of all in the magnets Fe and FeSn, at 1.7 and 2.6 times the measured."}, "notes": ["BoltzTraP2 interpolated the bands from 224 irreducible k-points. The sums over the Fermi surface are at 300 K, without spin–orbit coupling. The plasma frequency is Drude's, unscreened. All electrons are taken to have one mean free path λ, which isn't calculated. Correlations that make electrons heavier are left out."], "values": {"plasma_frequency_eV": 3.8, "rms_fermi_velocity_1e5_m_per_s": 3.35, "resistivity_times_mean_free_path_1e-16_ohm_m2": 12.6, "lowest_plasma_frequency_eV": 3.54, "highest_plasma_frequency_eV": 4.26, "resistivity_times_mean_free_path_along_best_axis_1e-16_ohm_m2": 10.8, "resistivity_times_mean_free_path_along_worst_axis_1e-16_ohm_m2": 13.7}, "structure": {"cell": {"a": 4.419, "c": 4.556}, "sites": [["Sc", "2e", 0, 0.5, 0.5], ["Zr", "1a", 0, 0, 0], ["Sn", "1c", 0.5, 0.5, 0], ["N", "1b", 0, 0, 0.5]], "relaxed_in": "r²SCAN", "starting_structure": "a calculated one from the Alexandria database"}, "ground_state": {"method": "r²SCAN", "program": "dft", "energy_above_hull_meV_per_atom": 92, "magnetic_order": "none"}, "notes_on_the_results": {"notes": ["The plasma frequency is 3.54 eV in the ab plane and 4.26 along c, with a root mean square of 3.80. On their own k-mesh, these sums have 0.87 states per eV and atom at the Fermi level.", "The resistivity times λ is 13.7 × 10⁻¹⁶ Ω m² in the ab plane and 10.8 along c, with a harmonic mean of 12.6."]}, "run_times": {"this_property": ["r²SCAN single point with band energies, 3 runs (5 atoms, 490 k-points): from 8 s (bands at 90 k-points) to 16 s (bands at 320 k-points) on 4 vCPUs (Intel Xeon), summing to 34 s.", "BoltzTraP2, band interpolation and Boltzmann transport, 2 runs (5 atoms, 5 bands): 3 s (90 irreducible k-points) and 3 s (224 irreducible k-points) on 4 vCPUs (Intel Xeon).", "Together these used 2.7 vCPU-minutes."]}}